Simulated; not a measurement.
{"material": "amorphous C₅₃H₄₀Si₇ at 1.927 g/cm³", "nominal_atomic_percent": {"C": 53.0, "H": 40.0, "Si": 7.0}, "how_its_cells_were_made": "Learned potentials (NEPs) cooled 6 melts of about 140 atoms (starting temperature 3900 to 4000 K) at 8.7 to 35 K/ps, at the stated density. Of several coolings of each, the amorphous one of lowest energy was annealed by the learned potential PET-MAD. The amorphous ones were 6 from NEP89. VASP, in r²SCAN+rVV10 without spin, then relaxed each glass's atoms at 0 K. Springs hindered gas molecules from forming while it was hot. The density is an input. So fast a quench leaves far more dangling bonds than a real film has, and the composition may really crystallise or unmix.", "remarks": ["Some of these results are doubtful; see the notes after them."], "cell": "Number 3 of 6. One cell's values scatter about the glass's.", "atoms_in_the_cell": {"C": 74, "H": 56, "Si": 9}, "structure": {"method": "A learned potential's quench, last relaxed in r²SCAN+rVV10 by our DFT code.", "cubic_cell_side_angstrom": 10.107, "positions_angstrom": {"C": [[3.41, 3.61, 6.02], [8.54, 9.27, 9.81], [3.38, 2.4, 2.62], [4.84, 8.98, 5.76], [5.67, 2.65, 9.73], [7.2, 2.37, 9.74], [4.14, 9.7, 6.78], [8.35, 3.22, 1.77], [9.13, 1.94, 1.92], [5.06, 2.59, 0.96], [3.32, 1.35, 5.19], [2.34, 1.14, 7.35], [4.36, 5.47, 10.1], [7.68, 0.71, 4.5], [8.01, 7.08, 5.75], [5.35, 7.41, 3.53], [8.08, 9.67, 3.64], [3.96, 9.07, 8.02], [7.45, 4.84, 0.07], [0.02, 8.01, 8.46], [5.39, 6.73, 2.23], [4.77, 6.8, 4.64], [9.62, 3.56, 7.92], [3.27, 3.4, 8.73], [2.93, 0.14, 1.76], [3.59, 2.85, 1.27], [7.76, 1.83, 8.45], [8.13, 3.49, 0.28], [1.72, 6.24, 8.42], [0.54, 0.38, 8.95], [5.91, 7.76, 1.2], [6.62, 4.0, 5.98], [5.55, 9.53, 4.7], [8.21, 0.87, 5.88], [1.31, 7.76, 6.36], [7.43, 0.5, 8.13], [4.27, 5.42, 4.63], [4.59, 6.99, 7.1], [3.08, 0.54, 4.13], [1.17, 7.39, 7.68], [7.21, 9.58, 9.19], [6.98, 5.22, 8.76], [9.78, 9.23, 8.95], [0.34, 8.93, 4.28], [0.11, 3.33, 4.36], [3.05, 7.75, 0.55], [4.81, 2.95, 8.55], [8.7, 2.42, 7.61], [6.98, 9.25, 2.72], [8.97, 1.94, 6.32], [9.72, 9.0, 1.95], [3.64, 3.27, 3.68], [4.57, 7.8, 8.24], [0.58, 3.57, 6.84], [2.83, 9.43, 8.82], [8.79, 6.11, 4.9], [0.1, 2.61, 5.71], [3.38, 0.74, 6.51], [7.61, 0.07, 6.85], [3.08, 1.08, 2.85], [7.33, 8.16, 1.74], [4.04, 4.61, 3.49], [2.38, 8.65, 9.93], [1.95, 0.31, 8.4], [5.9, 8.7, 3.65], [3.46, 2.74, 4.95], [0.54, 8.92, 5.75], [4.38, 5.55, 7.16], [3.92, 4.89, 5.91], [8.61, 8.5, 0.97], [4.68, 7.58, 5.82], [6.12, 0.79, 4.63], [9.39, 9.19, 3.43], [9.33, 6.84, 8.84]], "H": [[6.14, 5.92, 2.27], [7.96, 1.61, 3.95], [1.36, 8.85, 0.09], [8.62, 1.12, 1.4], [4.85, 2.1, 7.84], [0.81, 1.78, 5.6], [6.18, 3.16, 5.44], [6.48, 4.88, 5.35], [2.96, 9.58, 4.26], [10.1, 9.96, 1.6], [6.59, 4.84, 0.74], [2.02, 0.31, 1.19], [7.22, 9.21, 6.57], [6.78, 8.68, 8.71], [7.65, 7.31, 2.35], [7.82, 5.35, 8.1], [0.01, 2.04, 1.45], [5.71, 1.32, 3.76], [7.4, 3.17, 2.33], [7.27, 1.54, 0.34], [9.32, 1.62, 2.93], [5.31, 1.57, 1.36], [9.02, 7.52, 0.71], [9.22, 3.62, 4.04], [0.58, 2.73, 3.6], [8.62, 7.5, 6.53], [2.89, 9.24, 2.16], [7.69, 3.83, 6.07], [1.47, 6.98, 2.88], [8.34, 7.05, 9.21], [5.32, 8.66, 1.41], [6.46, 9.87, 9.94], [6.59, 6.24, 8.81], [7.63, 7.9, 5.14], [0.7, 4.25, 4.43], [8.08, 5.64, 0.47], [9.66, 6.59, 4.44], [0.45, 8.31, 1.88], [8.18, 5.68, 4.1], [0.54, 0.72, 9.99], [1.97, 7.18, 5.71], [5.86, 1.36, 5.52], [9.73, 9.11, 6.31], [8.9, 4.07, 2.19], [6.59, 0.03, 2.17], [7.14, 6.61, 6.22], [9.16, 5.28, 5.51], [3.75, 0.2, 1.04], [9.05, 4.48, 7.82], [1.15, 9.82, 5.97], [5.64, 3.22, 1.66], [9.27, 6.2, 7.97], [0.02, 1.15, 8.4], [1.23, 8.6, 3.75], [5.16, 4.77, 9.9], [0.7, 4.58, 6.46]], "Si": [[4.71, 7.23, 9.99], [2.27, 2.96, 7.29], [0.57, 5.9, 9.84], [1.99, 6.56, 1.56], [3.94, 5.43, 1.81], [2.31, 2.96, 0.09], [3.25, 5.29, 8.62], [5.79, 4.35, 7.61], [10.02, 3.7, 9.74]]}}, "density": {"method": "It's an input.", "g_per_cm3": 1.93}, "pressure": {"method": "The static pressure at that density, in r²SCAN+rVV10 by our DFT code.", "known_error": "It was within 1.5 GPa of VASP's in 19 films. It depends on the quench, and isn't a prediction of a deposited film's stress.", "gpa": 6.8}, "thermal_conductivity": {"method": "Calculated by the harmonic theory of Allen and Feldman, in r²SCAN+rVV10 without spin, by our plane-wave PAW DFT code. That relaxed the cell's atoms again at its volume, to 0.003 eV/Å, and found its force constants by perturbation theory, at 500 eV and the k-point (¼, ¼, ¼). They were interpolated to 4×4×4 wavevectors. The long-ranged forces of the Born charges are left out in this cell, where the filled and empty levels at that k-point, which may be a defect's, lie within 0.5 eV, and the levels there are smeared by 0.05 eV. A mode's diffusivity sums its couplings to the others by the heat flux, and we gave that sum's delta function a Gaussian's standard deviation of 2.3 meV, which is four spacings of the lower half of the modes. The modes have Bose–Einstein statistics, and the structure is frozen at every temperature. Anharmonicity, the long free paths of sound waves, any electrons' heat and a film's interfaces are left out.", "known_error": "It failed its check, and can read far too low. For 17 films of silicon nitride, silicon and carbon at room temperature, it gave a median 0.7 of the measured value, and 0.4 to 1.0 for eight in ten. It told them apart no better than one constant does. Hydrogenated silicon came out at a third of the measured value, and a bulk diamond-like carbon at under a tenth. Three carbon films read 0.8 to 1.5 at room temperature, and 0.4 to 0.9 at 100 K.", "at_300_k_w_per_m_k": 0.963, "along_x_y_and_z_at_300_k_w_per_m_k": [0.779, 0.872, 1.24], "by_temperature_w_per_m_k": {"100 K": 0.364, "150 K": 0.566, "200 K": 0.729, "250 K": 0.86, "300 K": 0.963, "400 K": 1.11, "500 K": 1.21, "600 K": 1.27}}, "notes_on_the_results": {"remarks": ["The cells together hold free molecules, which a real film might lose: 2 C2H6, 2 CH4."]}, "run_times": ["r²SCAN+rVV10 relaxation, perturbation theory and Allen–Feldman sums in our DFT code (139 atoms): 614 s on 16 vCPUs (AMD EPYC)."]}